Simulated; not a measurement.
{"formula": "Y3Si5", "space_group": "Fdd2", "property": "surface energy and work function", "of": {"face": "(0 0 1)", "terminations": ["2 Si, with Si at 0.33 Å beneath it as cut", "2 Si, with 3 Y at 1.13 Å beneath it as cut"]}, "method": {"name": "r²SCAN on a slab", "program": "dft", "known_error": "In our r²SCAN tests, work functions were 0.2 eV too low on average and up to 0.7 (37 faces of 16 crystals), and five elements' mean surface energies within 21% of measurement; compounds' are untested."}, "notes": ["The surface stress is rough: in our test on one face of a metal, it went from 0.8 to 1.9 N/m with the mesh and the thickness.", "The cut breaks 20.9 Y–Si (2.93 to 3.14 Å) and 8.3 Si–Si (2.39 to 2.42 Å) bonds per nm², for the two new faces together.", "The slab's two sides differ, so its energy and stress are their means, and any pair of numbers is in the order of the terminations.", "The slab is bare and stoichiometric. A learned potential (PET-OMat) chose its cut and starting positions, from which r²SCAN relaxed it, with its middle held. A reconstruction may have been missed, and no other thickness was tried."], "caution": "Some of these results are doubtful; see the notes after them.", "values": {"mean_surface_energy_J_per_m2": 1.01, "work_function_eV": [4.52, 4.52], "mean_tensile_surface_stress_averaged_over_directions_N_per_m": 1.4, "outer_atoms_move_out_from_slab_middle_A": [{"Si": -0.01}, {"Si": 0.01}]}, "structure": {"cell": {"a": 5.658, "b": 16.945, "c": 13.466}, "sites": [["Y", "8a", 0, 0, 0], ["Y", "16b", -0.0002, 0.1687, 0.5046], ["Si", "8a", 0, 0, 0.4362], ["Si", "16b", 0.0135, 0.3358, 0.5867], ["Si", "16b", 0.0224, 0.1738, 0.9117]], "relaxed_in": "r²SCAN", "starting_structure": "a calculated one from the Alexandria database", "slab": {"atoms": 32, "thickness_A": 13.5, "surface_cell": {"a": 5.66, "b": 8.93, "gamma": 108.5}}}, "ground_state": {"method": "r²SCAN", "program": "dft", "energy_above_hull_meV_per_atom": 7, "magnetic_order": "none"}, "notes_on_the_results": {"notes": ["Relaxing forms new Si–Si bonds of 2.38 Å in place of severed ones.", "It moves Si atoms by up to 1.7 Å, so the values are of a face that has rearranged, and may no longer end as it was cut.", "The remaining notes are on the crystal's structure and ground state.", "The crystal lies 7 meV per atom above another structure of this formula, one from our own calculations in space group P-62c."]}, "run_times": {"this_property": ["The learned potential PET-OMat, first guess at the structure, which DFT may not use (16 atoms): 8 s on 4 vCPUs (Intel Xeon).", "The learned potential PET-OMat, screening and relaxations of candidate slabs, 3 runs (at most 112 atoms): from 41 s (1 face) to 4.0 min (16 faces) on 16 vCPUs (AMD EPYC), summing to 5.5 min.", "r²SCAN relaxation in a fixed cell, 3 runs (cell with vacuum): from 45 s (32 atoms, 35 k-points, 5 steps) to 3.0 min (96 atoms, 12 k-points, 7 steps) on 16 vCPUs (AMD EPYC), summing to 5.2 min.", "r²SCAN single point, 4 runs: from 53 s (32 atoms, 70 k-points, cell with vacuum) to 2.1 min (96 atoms, 25 k-points, cell with vacuum) on 16 vCPUs (AMD EPYC), summing to 5.4 min.", "r²SCAN single point (16 atoms, 700 k-points): 88 s on 4 vCPUs (Intel Xeon 6975P-C).", "r²SCAN single point (16 atoms, 750 k-points): 5 s on one H100 GPU.", "Together these used 4.4 vCPU-hours and 5 s of an H100.", "These runs were for 3 cuts of its faces together."]}}